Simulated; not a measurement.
{"formula": "LiVO(PO4)", "space_group": "P-1", "property": "electric field gradients and quadrupole couplings", "method": {"name": "r²SCAN+U (U = 1 eV on V)", "program": "dft", "known_error": "In our tests on 74 crystals, none a known magnet or with a U, 83 quadrupole couplings lay typically 10% from the measured ones, but small ones can be far off, and in four salts with nearly degenerate d orbitals Fe's Mössbauer splittings were mostly 1.6 to 3 times too large."}, "notes": ["The gradients are for atoms at rest. Vzz is the tensor's principal value of largest size. A coupling is the size of eQVzz/h, for the isotope's tabulated quadrupole moment Q (Stone, IAEA, INDC(NDS)-0833, 2021). A site's number counts its element's sites in the structure's order.", "The gradients are those of the magnetic state, whose order, uneven filling of the orbitals or slight distortion can give a site a gradient or an asymmetry that the structure's symmetry forbids. Where it makes a site's atoms differ, the largest is given. An NQR line leaves out the hyperfine field of that order, which would split it.", "The remaining notes are on the crystal's structure and ground state.", "r²SCAN+U can choose the wrong magnetic order, or give one to a crystal that really has none.", "A U can give moments to a compound with one d electron that really has none, as it does the metal SrVO₃, and VO₂, whose ions really pair."], "caution": "Some of these results are doubtful; see the notes after them.", "structure": {"cell": {"a": 6.833, "b": 7.123, "c": 7.823, "alpha": 90.01, "beta": 88.63, "gamma": 62.93}, "sites": [["Li", "2i", 0.1904, 0.3191, 0.4298], ["Li", "2i", 0.2943, 0.7898, 0.0721], ["V", "2i", 0.2508, 0.5292, 0.7661], ["V", "2i", 0.2553, 0.0256, 0.7368], ["P", "2i", 0.2322, 0.7418, 0.4079], ["P", "2i", 0.2701, 0.2526, 0.0933], ["O", "2i", 0.0544, 0.4126, 0.1793], ["O", "2i", 0.0706, 0.85, 0.2633], ["O", "2i", 0.1454, 0.6167, 0.5241], ["O", "2i", 0.2437, 0.0811, 0.9913], ["O", "2i", 0.2268, 0.7589, 0.8326], ["O", "2i", 0.2676, 0.2415, 0.674], ["O", "2i", 0.2674, 0.9032, 0.5131], ["O", "2i", 0.3672, 0.3642, 0.9745], ["O", "2i", 0.423, 0.157, 0.2452], ["O", "2i", 0.4435, 0.5903, 0.3133]], "relaxed_in": "r²SCAN+U (U = 1 eV on V)", "starting_structure": "a calculated one from the Materials Project"}, "values": {"sites": {"Li1": {"Vzz_1e21_V_per_m2": 0.091, "asymmetry": 0.73, "isotope": "7Li", "quadrupole_coupling_size_MHz": 0.088, "highest_NQR_line_MHz": 0.048}, "Li2": {"Vzz_1e21_V_per_m2": -0.116, "asymmetry": 0.74, "isotope": "7Li", "quadrupole_coupling_size_MHz": 0.113, "highest_NQR_line_MHz": 0.061}, "V1": {"Vzz_1e21_V_per_m2": 3.96, "asymmetry": 0.64, "Vzz_axis": "towards a neighbouring O", "isotope": "51V", "quadrupole_coupling_size_MHz": 4.98, "highest_NQR_line_MHz": 1.02}, "V2": {"Vzz_1e21_V_per_m2": 4.43, "asymmetry": 0.38, "Vzz_axis": "towards a neighbouring O", "isotope": "51V", "quadrupole_coupling_size_MHz": 5.57, "highest_NQR_line_MHz": 1.18}, "P1": {"Vzz_1e21_V_per_m2": -0.76, "asymmetry": 0.97}, "P2": {"Vzz_1e21_V_per_m2": -0.55, "asymmetry": 0.61}, "O1": {"Vzz_1e21_V_per_m2": 10.0, "asymmetry": 0.15, "isotope": "17O", "quadrupole_coupling_size_MHz": 6.2, "highest_NQR_line_MHz": 1.85}, "O2": {"Vzz_1e21_V_per_m2": 9.22, "asymmetry": 0.48, "isotope": "17O", "quadrupole_coupling_size_MHz": 5.71, "highest_NQR_line_MHz": 1.64}, "O3": {"Vzz_1e21_V_per_m2": 8.96, "asymmetry": 0.4, "isotope": "17O", "quadrupole_coupling_size_MHz": 5.55, "highest_NQR_line_MHz": 1.62}, "O4": {"Vzz_1e21_V_per_m2": 9.71, "asymmetry": 0.41, "isotope": "17O", "quadrupole_coupling_size_MHz": 6.01, "highest_NQR_line_MHz": 1.75}, "O5": {"Vzz_1e21_V_per_m2": 1.22, "asymmetry": 0.8, "isotope": "17O", "quadrupole_coupling_size_MHz": 0.754, "highest_NQR_line_MHz": 0.206}, "O6": {"Vzz_1e21_V_per_m2": 0.89, "asymmetry": 0.84, "isotope": "17O", "quadrupole_coupling_size_MHz": 0.549, "highest_NQR_line_MHz": 0.149}, "O7": {"Vzz_1e21_V_per_m2": 10.1, "asymmetry": 0.29, "isotope": "17O", "quadrupole_coupling_size_MHz": 6.28, "highest_NQR_line_MHz": 1.85}, "O8": {"Vzz_1e21_V_per_m2": 9.19, "asymmetry": 0.36, "isotope": "17O", "quadrupole_coupling_size_MHz": 5.69, "highest_NQR_line_MHz": 1.67}, "O9": {"Vzz_1e21_V_per_m2": 9.22, "asymmetry": 0.34, "isotope": "17O", "quadrupole_coupling_size_MHz": 5.71, "highest_NQR_line_MHz": 1.68}, "O10": {"Vzz_1e21_V_per_m2": 10.2, "asymmetry": 0.1, "isotope": "17O", "quadrupole_coupling_size_MHz": 6.32, "highest_NQR_line_MHz": 1.89}}}, "ground_state": {"method": "r²SCAN+U", "program": "dft", "energy_above_hull_meV_per_atom": 11, "magnetic_order": "antiferromagnetic"}, "notes_on_the_results": {"notes": ["By Löwdin's projections, V1's d orbitals hold 3.15 electrons, and dxy + dx²−y² − (dxz + dyz)/2 − dz² is +0.41, with z along the axis of Vzz; V2's d orbitals hold 3.13 electrons, and dxy + dx²−y² − (dxz + dyz)/2 − dz² is +0.42, with z along the axis of Vzz. These counts move charge from anions to cations, so they compare only between sites with like neighbours, and to about 0.03 electron. A positive imbalance makes Vzz more positive, but uneven p orbitals, which aren't counted, often outweigh it.", "Where the asymmetry is near 1, Vzz's sign and axis say little.", "The remaining notes are on the crystal's structure and ground state.", "The crystal lies 11 meV per atom above another structure of this formula, one from the Materials Project in space group Pnma.", "The electrons with a U may settle in several states, and this is the lowest that a search found in this cell."]}, "run_times": {"this_property": ["r²SCAN+U single point with electric field gradients (32 atoms, 120 k-points, spin-polarised): 97 s on 16 vCPUs (AMD EPYC).", "r²SCAN+U single point (32 atoms, 120 k-points, spin-polarised): 2.3 min on 16 vCPUs (AMD EPYC).", "Together these used 63 vCPU-minutes."]}}